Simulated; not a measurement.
{"formula": "DyPSeS3", "space_group": "P-1", "property": "effective masses", "method": {"name": "r²SCAN+rVV10 without spin–orbit coupling or phonons, as the bare bands' conductivity masses, averaged over each edge's carriers at 300 K", "program": "Our DFT code and BoltzTraP2 26.3.1", "known_error": "We have no test with 4f electrons in the core, and in our tests against HSE06 with spin–orbit coupling, r²SCAN's mean masses were 8% off for the electrons of 12 semiconductors and 13% off for the holes of nine, which were mostly too light."}, "notes": ["A carrier's mass is the harmonic mean over directions.", "The distance to the next band is the least at one k-point, among the states within 0.1 eV of the edge.", "Real 4f levels, which are left out, can lie within the gap, and then take the place of a band edge.", "Coordinates of k are in the reciprocal axes of the conventional cell.", "The remaining notes are on the crystal's structure and ground state.", "Dy is calculated as trivalent, with its 4f electrons held in the core, so their moment and levels are left out. Its PAW file is pslibrary's, regenerated with an added f projector that was set by agreement with VASP.", "The gap in r²SCAN+rVV10 is usually too narrow, but the 4f levels that are left out, above all Pr's and Tb's, can really lie inside a wide gap, and make the real one narrower still."], "values": {"electron_mass_mₑ": 0.96, "electron_masses_by_direction_mₑ": {"at 20° from [110]": 0.59, "at 26° from [1−1−1]": 0.87, "at 21° from c": 3.8}, "electron_mass_within_layers_mₑ": 0.73, "electron_density_of_states_mass_mₑ": 1.7, "effective_density_of_conduction_states_at_300_K_per_cm3": 5.6e+19, "conduction_bottom_at": "near k = (0.11, 0.02, 0.3)", "distance_to_the_next_conduction_band_eV": 0.41, "hole_mass_mₑ": 1.4, "hole_masses_by_direction_mₑ": {"at 16° from [1−1−1]": 0.75, "at 18° from [110]": 2.0, "at 19° from [101]": 3.5}, "hole_mass_within_layers_mₑ": 1.4, "hole_density_of_states_mass_mₑ": 1.8, "effective_density_of_valence_states_at_300_K_per_cm3": 5.9e+19, "valence_top_at": "zone-boundary point k = (0.5, 0, 0)", "distance_to_the_next_valence_band_eV": 0.24}, "structure": {"cell": {"a": 6.445, "b": 6.676, "c": 6.895, "alpha": 85.75, "beta": 87.97, "gamma": 82.94}, "sites": [["Dy", "2i", 0.2099, 0.2005, 0.0648], ["P", "2i", 0.305, 0.7676, 0.7965], ["Se", "2i", 0.1131, 0.5225, 0.7507], ["S", "2i", 0.0916, 0.0202, 0.7403], ["S", "2i", 0.3838, 0.7725, 0.0845], ["S", "2i", 0.4387, 0.2488, 0.3764]], "relaxed_in": "r²SCAN+rVV10", "starting_structure": "a calculated one from the Open Quantum Materials Database"}, "ground_state": {"method": "r²SCAN+rVV10", "program": "our DFT code", "energy_above_hull_meV_per_atom": 14, "magnetic_order_without_4f_moments": "none"}, "run_times": {"this_property": ["Our DFT code, r²SCAN+rVV10 single point with band energies, 5 runs (12 atoms, 36 k-points): from 13 s (bands at 92 k-points) to 26 s (bands at 265 k-points) on 16 vCPUs (Intel Xeon), summing to 88 s.", "Our DFT code, r²SCAN+rVV10 single point with band energies (12 atoms, 36 k-points, bands at 1 k-point): 10 s on 4 vCPUs (Intel Xeon).", "BoltzTraP2, band interpolation and Boltzmann transport (12 atoms, 5 bands, 603 irreducible k-points): 9 s on 4 vCPUs (AMD EPYC).", "Together these used 25 vCPU-minutes."]}}